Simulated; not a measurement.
{"material": "amorphous Si₀.₇Hf₀.₃O₂ on InSb", "family": "amorphous insulators on silicon, germanium and other cubic channels", "design": {"channel": "InSb", "host": "Si", "guest": "Hf", "share": 0.3, "nitrogen": 0}, "what": "one periodic stack of amorphous Si₀.₇Hf₀.₃O₂ and InSb(001), with two interfaces", "formula": "Hf19In48O140Sb40Si45", "method": "A stack is periodic, with two abrupt interfaces on InSb(001), and has no native oxide, interlayer, hydrogen or fixed charge. Both of the channel's faces end in In. The insulator has just enough extra anions to take the electrons of the faces' cut bonds. The insulator was melted and quenched between the faces by the learned potential PET-MAD, with every mass set to 25 u, under restraints that keep the channel whole, its back bonds free of anions, the anions apart and the film unpolarised. Then r²SCAN relaxed it for up to about eight steps at one k-point, with the channel's inner planes held, and lined up the two sides by the potentials at their atoms. The insulator's edges are medians over 6 cells of the glass alone, which PET-MAD quenched and r²SCAN relaxed. They are from PBE0 with 1/ε∞ of exact exchange, in one snapshot of PET-MAD's zero-point and 300 K vibrations. The channel's edges are HSE06's at r²SCAN's lattice, with the valence edge raised as spin–orbit coupling raises r²SCAN's. The code is our DFT code, but for the channel's lattice and spin–orbit shift and the glass's ε∞, which are VASP's.", "check_against_measurements": {"summary": "This method failed its check, against internal photoemission from one group on 12 channels and photoemission from seven groups on silicon. Between channels, a change in the insulator's conduction edge over the channel's valence edge was 0.68 eV off (root mean square), where 0.5 was allowed and predicting no change gives 0.70. A change of insulator was 0.69 eV off for electrons, against 0.64, and 0.87 for holes, against 0.92. Without silica, both were about twice as far off as predicting no change. Against internal photoemission, the conduction edges of insulators other than silica lay 0.5 eV too low on silicon, on average, and 0.5 eV too high on germanium. Barriers for holes were 0.7 eV too high on average, and Al₂O₃'s and HfO₂'s on silicon 0.9 to 2.3 eV too high. Nine of the alloy channels weren't compared, SiGe among them. The channel's gap, which the barrier for electrons subtracts, is unchecked, as are the density, the permittivity and the bonds.", "properties": {}}, "caveats": ["The potential feels no long-range field, and it sets where the ions near the interface end up, and so the interface's dipole. Melting eight pairs again in r²SCAN moved their mean barriers by up to 0.7 eV, and the standard errors leave that out.", "A stack has a gap if r²SCAN gives it over 0.3 eV at its one k-point. The others are averaged in, and the mean is unsound if they are the majority.", "By our own rule, a cell is partly crystallised if its cations' strongest Bragg peak is over half a perfect crystal's. Glassy ones have 0.15 to 0.4 of it, and some lie between.", "The hybrid's gaps of these glasses can miss those of real films by about 2 eV either way. Silica's is 9.9 eV against a measured 8.9 (Afanas'ev and Stesmans, 2000)."], "caution": "Some of these results are doubtful; see the notes after them.", "this_stack": {"electron_barrier_ev": 4.528, "hole_barrier_ev": 3.901, "r2scan_gap_at_one_k_point_ev": 0.939}, "mean_of_all_stacks": {"electron_barrier_ev": 4.576, "hole_barrier_ev": 3.854, "percent_with_a_gap": 80.0}, "partly_crystallised": false, "strongest_bragg_peak_of_the_cations": 0.145, "mean_atom_of_the_channel_faces": {"bonds_to_insulator_anions": 2.312, "bonds_to_insulator_cations": 0.312, "bonds_along_the_face": 0.0, "share_with_under_four_bonds": 0.125}, "largest_force_left_ev_angstrom": 0.462, "quench_ps": 13.8, "structure_from_learned_potential": {"lattice_angstrom": [[13.113, 0.0, 0.0], [0.0, 13.113, 0.0], [0.0, 0.0, 35.475]], "sites_fractional": [["In", 0.9821, 0.961, 0.463], ["In", 0.2521, 0.2974, 0.463], ["In", 0.0291, 0.5494, 0.4573], ["In", 0.2595, 0.7558, 0.4615], ["In", 0.5371, 0.0664, 0.4531], ["In", 0.7336, 0.2499, 0.4604], ["In", 0.4646, 0.4949, 0.4476], ["In", 0.7301, 0.7438, 0.4568], ["Sb", 0.1092, 0.382, 0.4147], ["Sb", 0.3643, 0.1453, 0.4179], ["Sb", 0.1253, 0.8725, 0.4149], ["Sb", 0.3677, 0.6426, 0.4066], ["Sb", 0.6141, 0.3727, 0.4121], ["Sb", 0.8753, 0.1199, 0.4215], ["Sb", 0.6215, 0.8911, 0.4168], ["Sb", 0.8703, 0.6313, 0.4133], ["In", 0.9917, 0.2411, 0.3704], ["In", 0.251, 0.0019, 0.3709], ["In", 0.0023, 0.7529, 0.3683], ["In", 0.2453, 0.4984, 0.3685], ["In", 0.4957, 0.2468, 0.3673], ["In", 0.7564, 0.0053, 0.3701], ["In", 0.5088, 0.7604, 0.3678], ["In", 0.7467, 0.4954, 0.3697], ["Sb", 0.125, 0.125, 0.3234], ["Sb", 0.375, 0.375, 0.3234], ["Sb", 0.125, 0.625, 0.3234], ["Sb", 0.375, 0.875, 0.3234], ["Sb", 0.625, 0.125, 0.3234], ["Sb", 0.875, 0.375, 0.3234], ["Sb", 0.625, 0.625, 0.3234], ["Sb", 0.875, 0.875, 0.3234], ["In", 0.0, 0.0, 0.2772], ["In", 0.25, 0.25, 0.2772], ["In", 0.0, 0.5, 0.2772], ["In", 0.25, 0.75, 0.2772], ["In", 0.5, 0.0, 0.2772], ["In", 0.75, 0.25, 0.2772], ["In", 0.5, 0.5, 0.2772], ["In", 0.75, 0.75, 0.2772], ["Sb", 0.125, 0.375, 0.231], ["Sb", 0.375, 0.125, 0.231], ["Sb", 0.125, 0.875, 0.231], ["Sb", 0.375, 0.625, 0.231], ["Sb", 0.625, 0.375, 0.231], ["Sb", 0.875, 0.125, 0.231], ["Sb", 0.625, 0.875, 0.231], ["Sb", 0.875, 0.625, 0.231], ["In", 0.0, 0.25, 0.1848], ["In", 0.25, 0.0, 0.1848], ["In", 0.0, 0.75, 0.1848], ["In", 0.25, 0.5, 0.1848], ["In", 0.5, 0.25, 0.1848], ["In", 0.75, 0.0, 0.1848], ["In", 0.5, 0.75, 0.1848], ["In", 0.75, 0.5, 0.1848], ["Sb", 0.125, 0.125, 0.1386], ["Sb", 0.375, 0.375, 0.1386], ["Sb", 0.125, 0.625, 0.1386], ["Sb", 0.375, 0.875, 0.1386], ["Sb", 0.625, 0.125, 0.1386], ["Sb", 0.875, 0.375, 0.1386], ["Sb", 0.625, 0.625, 0.1386], ["Sb", 0.875, 0.875, 0.1386], ["In", 0.0105, 0.9884, 0.0914], ["In", 0.2558, 0.2409, 0.0927], ["In", 0.9949, 0.5026, 0.0925], ["In", 0.2531, 0.7504, 0.091], ["In", 0.5006, 0.9968, 0.0919], ["In", 0.7612, 0.2405, 0.0962], ["In", 0.5042, 0.4981, 0.0948], ["In", 0.7561, 0.7446, 0.0913], ["Sb", 0.1281, 0.3728, 0.0513], ["Sb", 0.3556, 0.0946, 0.0449], ["Sb", 0.1108, 0.8454, 0.0425], ["Sb", 0.3995, 0.6327, 0.049], ["Sb", 0.6241, 0.3571, 0.0556], ["Sb", 0.8854, 0.1251, 0.0496], ["Sb", 0.6269, 0.87, 0.0466], ["Sb", 0.8553, 0.5988, 0.0434], ["In", 0.0457, 0.2152, 0.0055], ["In", 0.2206, 0.9701, 0.9921], ["In", 0.0036, 0.676, 0.9941], ["In", 0.2543, 0.5163, 0.0143], ["In", 0.4741, 0.2513, 0.0171], ["In", 0.7624, 0.993, 0.0066], ["In", 0.5255, 0.735, 0.995], ["In", 0.7311, 0.4417, 0.9971], ["Hf", 0.8591, 0.21, 0.9069], ["O", 0.3219, 0.1248, 0.7759], ["Hf", 0.6858, 0.7478, 0.5679], ["Si", 0.9098, 0.4916, 0.846], ["O", 0.023, 0.6307, 0.765], ["O", 0.0798, 0.2559, 0.637], ["O", 0.5122, 0.9321, 0.9428], ["O", 0.7439, 0.1516, 0.7791], ["Hf", 0.2268, 0.0105, 0.8949], ["Si", 0.5146, 0.3629, 0.7325], ["Si", 0.2437, 0.1548, 0.5402], ["Si", 0.5204, 0.3042, 0.8119], ["O", 0.2028, 0.1907, 0.4996], ["O", 0.4785, 0.4201, 0.8202], ["O", 0.9134, 0.8127, 0.4746], ["O", 0.629, 0.3466, 0.7182], ["O", 0.7085, 0.8926, 0.5768], ["O", 0.9877, 0.5681, 0.5901], ["O", 0.6253, 0.5358, 0.7963], ["O", 0.788, 0.7633, 0.8857], ["O", 0.6248, 0.6268, 0.4649], ["Si", 0.2634, 0.9082, 0.5315], ["Si", 0.599, 0.5771, 0.5056], ["O", 0.9577, 0.9819, 0.7775], ["O", 0.641, 0.7269, 0.9565], ["O", 0.516, 0.6831, 0.7001], ["O", 0.1803, 0.7633, 0.7656], ["O", 0.3019, 0.7363, 0.8342], ["O", 0.0535, 0.9608, 0.591], ["O", 0.2524, 0.2584, 0.6818], ["O", 0.3602, 0.3296, 0.8999], ["O", 0.9482, 0.8318, 0.5491], ["O", 0.3257, 0.3875, 0.5901], ["O", 0.1052, 0.3344, 0.777], ["O", 0.81, 0.6055, 0.9496], ["Si", 0.6019, 0.0001, 0.9258], ["O", 0.0412, 0.1489, 0.7486], ["Si", 0.2029, 0.7245, 0.8607], ["O", 0.8069, 0.4539, 0.6976], ["Si", 0.1529, 0.8345, 0.7288], ["O", 0.7981, 0.651, 0.5804], ["Si", 0.0637, 0.0348, 0.7643], ["O", 0.8879, 0.9463, 0.9772], ["O", 0.312, 0.9483, 0.938], ["Si", 0.0181, 0.677, 0.8068], ["Hf", 0.7518, 0.3178, 0.6839], ["O", 0.0549, 0.7174, 0.9338], ["Hf", 0.2783, 0.6543, 0.7807], ["O", 0.5318, 0.7725, 0.5898], ["O", 0.119, 0.4634, 0.8952], ["O", 0.1671, 0.1985, 0.5734], ["Si", 0.6242, 0.177, 0.9427], ["Hf", 0.2998, 0.3537, 0.9489], ["O", 0.7377, 0.9955, 0.7315], ["O", 0.1515, 0.2756, 0.8721], ["O", 0.4471, 0.967, 0.7453], ["Si", 0.3058, 0.3547, 0.7016], ["O", 0.794, 0.5748, 0.7586], ["Si", 0.6296, 0.7176, 0.6918], ["O", 0.765, 0.7642, 0.5175], ["O", 0.3374, 0.6503, 0.5069], ["Si", 0.0216, 0.2738, 0.7515], ["O", 0.4577, 0.226, 0.8376], ["O", 0.4809, 0.8655, 0.8092], ["O", 0.927, 0.6467, 0.5231], ["Si", 0.8814, 0.5088, 0.936], ["Si", 0.2645, 0.5481, 0.4995], ["O", 0.1157, 0.9117, 0.9443], ["O", 0.3399, 0.8339, 0.556], ["O", 0.1746, 0.5136, 0.6077], ["Hf", 0.4346, 0.114, 0.7372], ["Hf", 0.1094, 0.2006, 0.9218], ["O", 0.7247, 0.2337, 0.9286], ["O", 0.1478, 0.8631, 0.537], ["O", 0.4377, 0.6169, 0.8053], ["O", 0.1185, 0.585, 0.7006], ["O", 0.8786, 0.4962, 0.89], ["O", 0.2623, 0.0307, 0.5425], ["O", 0.2716, 0.3318, 0.8182], ["Si", 0.383, 0.2774, 0.587], ["O", 0.864, 0.4691, 0.5493], ["O", 0.9178, 0.6227, 0.7031], ["Si", 0.0715, 0.8265, 0.9153], ["O", 0.4304, 0.3375, 0.6998], ["O", 0.759, 0.6429, 0.8296], ["Si", 0.7686, 0.4168, 0.5271], ["O", 0.8044, 0.3688, 0.4875], ["O", 0.0524, 0.3748, 0.5776], ["O", 0.8236, 0.8347, 0.7647], ["O", 0.564, 0.1112, 0.9099], ["O", 0.4096, 0.8289, 0.8903], ["O", 0.9736, 0.0537, 0.667], ["O", 0.8893, 0.2846, 0.661], ["Hf", 0.9836, 0.0117, 0.9441], ["O", 0.767, 0.1645, 0.7043], ["O", 0.0851, 0.061, 0.8964], ["Si", 0.7009, 0.1137, 0.7398], ["O", 0.2655, 0.4972, 0.9536], ["Si", 0.2749, 0.4972, 0.5819], ["O", 0.3107, 0.455, 0.473], ["O", 0.6337, 0.1477, 0.4831], ["O", 0.3985, 0.7827, 0.9658], ["O", 0.0185, 0.4389, 0.6473], ["O", 0.7171, 0.6309, 0.6924], ["O", 0.9754, 0.7927, 0.8087], ["Si", 0.2629, 0.0446, 0.8017], ["Si", 0.8932, 0.7676, 0.5164], ["O", 0.1638, 0.2932, 0.9608], ["Si", 0.0284, 0.6539, 0.7195], ["O", 0.2594, 0.1477, 0.9124], ["O", 0.8113, 0.4562, 0.8186], ["O", 0.7158, 0.3287, 0.5518], ["O", 0.9831, 0.1673, 0.5877], ["O", 0.6454, 0.096, 0.5791], ["Si", 0.7445, 0.5541, 0.799], ["Hf", 0.0649, 0.0769, 0.6254], ["O", 0.9649, 0.8819, 0.9044], ["O", 0.9939, 0.5369, 0.9514], ["O", 0.8368, 0.4065, 0.9559], ["O", 0.0382, 0.3182, 0.7087], ["O", 0.4314, 0.8274, 0.6527], ["O", 0.5016, 0.5047, 0.5031], ["Si", 0.409, 0.8666, 0.9336], ["O", 0.118, 0.9535, 0.7364], ["O", 0.2804, 0.3602, 0.7455], ["O", 0.2243, 0.6548, 0.8963], ["Si", 0.0651, 0.257, 0.5897], ["O", 0.2667, 0.456, 0.6804], ["O", 0.6741, 0.5983, 0.8981], ["O", 0.358, 0.2055, 0.6225], ["O", 0.6773, 0.9423, 0.8988], ["O", 0.1256, 0.6756, 0.83], ["Si", 0.4034, 0.884, 0.7741], ["O", 0.0525, 0.7736, 0.7119], ["O", 0.4889, 0.2781, 0.7667], ["O", 0.012, 0.0011, 0.5167], ["O", 0.8354, 0.9264, 0.8306], ["Hf", 0.4593, 0.7556, 0.8436], ["O", 0.4886, 0.4753, 0.75], ["O", 0.2881, 0.6511, 0.6608], ["O", 0.1546, 0.8331, 0.8792], ["O", 0.3058, 0.6108, 0.7276], ["Hf", 0.4156, 0.7053, 0.5563], ["Si", 0.6722, 0.9923, 0.6015], ["O", 0.5834, 0.1243, 0.7312], ["O", 0.9965, 0.4044, 0.8403], ["O", 0.1396, 0.0494, 0.8004], ["Si", 0.2962, 0.16, 0.6587], ["O", 0.8661, 0.0562, 0.9061], ["O", 0.298, 0.8899, 0.488], ["Hf", 0.6407, 0.2456, 0.5878], ["O", 0.5552, 0.2453, 0.9682], ["O", 0.8406, 0.2304, 0.853], ["O", 0.6002, 0.7368, 0.8559], ["Si", 0.0674, 0.368, 0.8752], ["O", 0.9507, 0.5992, 0.8317], ["Hf", 0.3176, 0.2423, 0.8584], ["O", 0.633, 0.771, 0.6491], ["Si", 0.9, 0.8842, 0.7954], ["Hf", 0.3706, 0.744, 0.6945], ["Si", 0.6845, 0.6174, 0.9435], ["O", 0.3497, 0.2157, 0.5487], ["O", 0.9917, 0.3027, 0.9036], ["O", 0.643, 0.307, 0.8147], ["Si", 0.7652, 0.8725, 0.7275], ["O", 0.9076, 0.2933, 0.7679], ["O", 0.695, 0.517, 0.5228], ["O", 0.3701, 0.354, 0.9965], ["O", 0.23, 0.4964, 0.5385], ["O", 0.3767, 0.1076, 0.6872], ["O", 0.663, 0.0603, 0.9624], ["O", 0.2489, 0.8365, 0.7012], ["Si", 0.2391, 0.5729, 0.6905], ["O", 0.5032, 0.2959, 0.5833], ["O", 0.3551, 0.592, 0.5834], ["Si", 0.2171, 0.3885, 0.7832], ["O", 0.3823, 0.7735, 0.7555], ["O", 0.2858, 0.0719, 0.8468], ["O", 0.9652, 0.1712, 0.9509], ["O", 0.5711, 0.6731, 0.5349], ["Hf", 0.8187, 0.9095, 0.8839], ["O", 0.1675, 0.6063, 0.478], ["O", 0.1139, 0.0867, 0.9755], ["Hf", 0.1418, 0.5746, 0.9329], ["Si", 0.7065, 0.6861, 0.8679], ["Si", 0.504, 0.5162, 0.7931], ["Si", 0.0572, 0.4753, 0.6063], ["Si", 0.5358, 0.8348, 0.631], ["Si", 0.0035, 0.3247, 0.6653], ["Si", 0.0398, 0.9187, 0.549], ["O", 0.6642, 0.8061, 0.722], ["Hf", 0.8325, 0.032, 0.6779], ["O", 0.1498, 0.6188, 0.9898], ["O", 0.8359, 0.8844, 0.6907], ["Si", 0.8092, 0.5686, 0.7126], ["O", 0.2214, 0.512, 0.7889], ["O", 0.206, 0.0854, 0.6452], ["O", 0.6804, 0.2937, 0.6368], ["O", 0.5707, 0.9516, 0.6236], ["O", 0.6292, 0.5309, 0.9686], ["Hf", 0.7901, 0.2762, 0.8049], ["O", 0.2993, 0.9296, 0.7936], ["O", 0.7611, 0.0236, 0.631], ["Si", 0.8911, 0.5841, 0.5623]]}, "structure_after_r2scan": {"lattice_angstrom": [[13.113, 0.0, 0.0], [0.0, 13.113, 0.0], [0.0, 0.0, 35.475]], "sites_fractional": [["In", 0.9781, 0.9688, 0.4653], ["In", 0.2563, 0.297, 0.4637], ["In", 0.0319, 0.5434, 0.4543], ["In", 0.2564, 0.7585, 0.4624], ["In", 0.5407, 0.0698, 0.4558], ["In", 0.7379, 0.2564, 0.4635], ["In", 0.465, 0.4975, 0.4484], ["In", 0.736, 0.7557, 0.4595], ["Sb", 0.1164, 0.3801, 0.4134], ["Sb", 0.3674, 0.1449, 0.4194], ["Sb", 0.1195, 0.8739, 0.417], ["Sb", 0.3692, 0.6471, 0.4076], ["Sb", 0.6146, 0.3749, 0.4138], ["Sb", 0.8744, 0.1249, 0.4224], ["Sb", 0.6231, 0.896, 0.4175], ["Sb", 0.8689, 0.6325, 0.4155], ["In", 0.9927, 0.2421, 0.3704], ["In", 0.2493, 0.0007, 0.3722], ["In", 0.0007, 0.7517, 0.369], ["In", 0.2496, 0.5026, 0.3683], ["In", 0.4974, 0.2479, 0.368], ["In", 0.7575, 0.0079, 0.3703], ["In", 0.5116, 0.7629, 0.3683], ["In", 0.7477, 0.497, 0.3704], ["Sb", 0.125, 0.125, 0.3234], ["Sb", 0.375, 0.375, 0.3234], ["Sb", 0.125, 0.625, 0.3234], ["Sb", 0.375, 0.875, 0.3234], ["Sb", 0.625, 0.125, 0.3234], ["Sb", 0.875, 0.375, 0.3234], ["Sb", 0.625, 0.625, 0.3234], ["Sb", 0.875, 0.875, 0.3234], ["In", 0.0, 0.0, 0.2772], ["In", 0.25, 0.25, 0.2772], ["In", 0.0, 0.5, 0.2772], ["In", 0.25, 0.75, 0.2772], ["In", 0.5, 0.0, 0.2772], ["In", 0.75, 0.25, 0.2772], ["In", 0.5, 0.5, 0.2772], ["In", 0.75, 0.75, 0.2772], ["Sb", 0.125, 0.375, 0.231], ["Sb", 0.375, 0.125, 0.231], ["Sb", 0.125, 0.875, 0.231], ["Sb", 0.375, 0.625, 0.231], ["Sb", 0.625, 0.375, 0.231], ["Sb", 0.875, 0.125, 0.231], ["Sb", 0.625, 0.875, 0.231], ["Sb", 0.875, 0.625, 0.231], ["In", 0.0, 0.25, 0.1848], ["In", 0.25, 0.0, 0.1848], ["In", 0.0, 0.75, 0.1848], ["In", 0.25, 0.5, 0.1848], ["In", 0.5, 0.25, 0.1848], ["In", 0.75, 0.0, 0.1848], ["In", 0.5, 0.75, 0.1848], ["In", 0.75, 0.5, 0.1848], ["Sb", 0.125, 0.125, 0.1386], ["Sb", 0.375, 0.375, 0.1386], ["Sb", 0.125, 0.625, 0.1386], ["Sb", 0.375, 0.875, 0.1386], ["Sb", 0.625, 0.125, 0.1386], ["Sb", 0.875, 0.375, 0.1386], ["Sb", 0.625, 0.625, 0.1386], ["Sb", 0.875, 0.875, 0.1386], ["In", 0.007, 0.9908, 0.0911], ["In", 0.253, 0.2424, 0.0927], ["In", 0.9898, 0.5067, 0.0916], ["In", 0.2504, 0.752, 0.0915], ["In", 0.4996, 0.997, 0.091], ["In", 0.7581, 0.244, 0.0956], ["In", 0.5025, 0.5023, 0.0936], ["In", 0.7594, 0.7421, 0.0901], ["Sb", 0.1273, 0.3775, 0.0513], ["Sb", 0.3553, 0.0996, 0.0441], ["Sb", 0.1088, 0.8468, 0.0426], ["Sb", 0.3931, 0.6344, 0.0478], ["Sb", 0.6367, 0.3709, 0.0508], ["Sb", 0.8868, 0.1331, 0.049], ["Sb", 0.6273, 0.8689, 0.0454], ["Sb", 0.8507, 0.5964, 0.0408], ["In", 0.0497, 0.2244, 0.0043], ["In", 0.2156, 0.9745, 0.9924], ["In", 0.008, 0.6755, 0.9948], ["In", 0.2585, 0.5087, 0.0111], ["In", 0.4697, 0.2661, 0.021], ["In", 0.7601, 0.0015, 0.0084], ["In", 0.5206, 0.7359, 0.995], ["In", 0.7143, 0.392, 0.9782], ["Hf", 0.8537, 0.2328, 0.9115], ["O", 0.317, 0.1386, 0.7752], ["Hf", 0.6802, 0.7567, 0.5717], ["Si", 0.9098, 0.5008, 0.8436], ["O", 0.014, 0.6479, 0.7638], ["O", 0.0758, 0.2627, 0.6376], ["O", 0.5041, 0.9427, 0.9423], ["O", 0.7565, 0.1596, 0.7825], ["Hf", 0.233, 0.0205, 0.8937], ["Si", 0.5069, 0.3856, 0.7275], ["Si", 0.2379, 0.16, 0.5408], ["Si", 0.5163, 0.3193, 0.8055], ["O", 0.1955, 0.196, 0.5004], ["O", 0.4752, 0.4332, 0.8167], ["O", 0.902, 0.8232, 0.4779], ["O", 0.6186, 0.3603, 0.7124], ["O", 0.7054, 0.9019, 0.5798], ["O", 0.982, 0.5751, 0.5918], ["O", 0.6214, 0.5545, 0.7985], ["O", 0.7872, 0.7768, 0.8858], ["O", 0.6195, 0.6484, 0.4662], ["Si", 0.2594, 0.9136, 0.5315], ["Si", 0.5991, 0.5896, 0.5055], ["O", 0.9541, 0.9941, 0.7797], ["O", 0.6281, 0.6883, 0.9583], ["O", 0.5069, 0.7021, 0.6999], ["O", 0.1713, 0.7797, 0.7651], ["O", 0.2984, 0.749, 0.8342], ["O", 0.0561, 0.9709, 0.5925], ["O", 0.2501, 0.2767, 0.6798], ["O", 0.3644, 0.3355, 0.8967], ["O", 0.9444, 0.8442, 0.5518], ["O", 0.3233, 0.3944, 0.5906], ["O", 0.1045, 0.3472, 0.777], ["O", 0.797, 0.5736, 0.9508], ["Si", 0.5989, 0.0078, 0.9282], ["O", 0.0348, 0.1627, 0.7508], ["Si", 0.1993, 0.7346, 0.8606], ["O", 0.7991, 0.467, 0.6951], ["Si", 0.1433, 0.8509, 0.7285], ["O", 0.7902, 0.6568, 0.5838], ["Si", 0.0582, 0.0487, 0.7658], ["O", 0.8809, 0.9586, 0.976], ["O", 0.3059, 0.9526, 0.9384], ["Si", 0.0137, 0.6913, 0.8061], ["Hf", 0.7462, 0.329, 0.6819], ["O", 0.0508, 0.7199, 0.9334], ["Hf", 0.2699, 0.6707, 0.7799], ["O", 0.5233, 0.7853, 0.59], ["O", 0.1122, 0.4697, 0.8913], ["O", 0.1617, 0.2022, 0.5745], ["Si", 0.6106, 0.1826, 0.9463], ["Hf", 0.3083, 0.3506, 0.947], ["O", 0.7383, 0.0082, 0.7331], ["O", 0.1539, 0.2824, 0.8688], ["O", 0.4403, 0.9794, 0.7442], ["Si", 0.2976, 0.3768, 0.6989], ["O", 0.7851, 0.5846, 0.7567], ["Si", 0.6213, 0.7334, 0.6914], ["O", 0.7585, 0.7757, 0.5216], ["O", 0.3354, 0.6538, 0.507], ["Si", 0.018, 0.2878, 0.7525], ["O", 0.459, 0.2371, 0.8314], ["O", 0.4775, 0.8751, 0.8079], ["O", 0.9192, 0.6587, 0.5268], ["Si", 0.8851, 0.4994, 0.9333], ["Si", 0.2642, 0.5503, 0.4992], ["O", 0.1056, 0.9128, 0.9487], ["O", 0.336, 0.8381, 0.5555], ["O", 0.17, 0.5204, 0.6068], ["Hf", 0.4342, 0.1282, 0.7389], ["Hf", 0.1111, 0.2088, 0.919], ["O", 0.7159, 0.2456, 0.9413], ["O", 0.1436, 0.8695, 0.5375], ["O", 0.4338, 0.6316, 0.8043], ["O", 0.106, 0.6074, 0.6984], ["O", 0.8816, 0.5031, 0.8876], ["O", 0.2593, 0.0363, 0.5428], ["O", 0.2733, 0.3487, 0.8159], ["Si", 0.3799, 0.2843, 0.5863], ["O", 0.8583, 0.4773, 0.5515], ["O", 0.9059, 0.6407, 0.7021], ["Si", 0.0673, 0.8324, 0.917], ["O", 0.4219, 0.3737, 0.6945], ["O", 0.7592, 0.6655, 0.8265], ["Si", 0.7699, 0.428, 0.5251], ["O", 0.814, 0.3795, 0.4866], ["O", 0.0476, 0.3805, 0.578], ["O", 0.8208, 0.8463, 0.7649], ["O", 0.5694, 0.1189, 0.9095], ["O", 0.4038, 0.8423, 0.8887], ["O", 0.9698, 0.0647, 0.6682], ["O", 0.8862, 0.2912, 0.6626], ["Hf", 0.9819, 0.0229, 0.9449], ["O", 0.7589, 0.1791, 0.7067], ["O", 0.0909, 0.0645, 0.898], ["Si", 0.7037, 0.1254, 0.7441], ["O", 0.2634, 0.4916, 0.9494], ["Si", 0.2712, 0.503, 0.5816], ["O", 0.3129, 0.4563, 0.4736], ["O", 0.6364, 0.1542, 0.4852], ["O", 0.3986, 0.785, 0.9634], ["O", 0.0155, 0.4455, 0.6477], ["O", 0.7053, 0.6431, 0.6914], ["O", 0.9693, 0.8057, 0.8106], ["Si", 0.2595, 0.0572, 0.8011], ["Si", 0.8864, 0.7786, 0.5204], ["O", 0.1698, 0.2958, 0.959], ["Si", 0.0162, 0.6734, 0.7184], ["O", 0.2627, 0.1559, 0.9123], ["O", 0.8068, 0.4724, 0.8178], ["O", 0.7093, 0.3382, 0.5466], ["O", 0.9776, 0.1732, 0.5892], ["O", 0.6469, 0.1062, 0.578], ["Si", 0.741, 0.5713, 0.7983], ["Hf", 0.0648, 0.0859, 0.6274], ["O", 0.9632, 0.8923, 0.9049], ["O", 0.9923, 0.5343, 0.951], ["O", 0.8508, 0.3827, 0.9459], ["O", 0.0351, 0.3283, 0.7094], ["O", 0.4231, 0.8461, 0.6525], ["O", 0.504, 0.5139, 0.5033], ["Si", 0.4043, 0.8729, 0.9327], ["O", 0.1123, 0.9703, 0.737], ["O", 0.2769, 0.3793, 0.7433], ["O", 0.2202, 0.6588, 0.8946], ["Si", 0.0596, 0.2626, 0.5902], ["O", 0.2478, 0.4747, 0.6789], ["O", 0.682, 0.6024, 0.8925], ["O", 0.3559, 0.2128, 0.6218], ["O", 0.6817, 0.9471, 0.9059], ["O", 0.123, 0.6901, 0.8285], ["Si", 0.3986, 0.8963, 0.7733], ["O", 0.04, 0.7938, 0.7122], ["O", 0.4772, 0.2984, 0.7607], ["O", 0.0106, 0.0108, 0.5185], ["O", 0.8286, 0.9393, 0.8315], ["Hf", 0.457, 0.7656, 0.8424], ["O", 0.4923, 0.4965, 0.7478], ["O", 0.2795, 0.6688, 0.6594], ["O", 0.1519, 0.8405, 0.8812], ["O", 0.2931, 0.6279, 0.7263], ["Hf", 0.4125, 0.7103, 0.5563], ["Si", 0.6681, 0.0044, 0.6023], ["O", 0.5842, 0.1345, 0.7421], ["O", 0.9919, 0.4099, 0.8366], ["O", 0.1363, 0.0625, 0.8013], ["Si", 0.2955, 0.1752, 0.6593], ["O", 0.865, 0.0753, 0.907], ["O", 0.2935, 0.895, 0.4881], ["Hf", 0.6395, 0.256, 0.5846], ["O", 0.5264, 0.2473, 0.9668], ["O", 0.8169, 0.2587, 0.8591], ["O", 0.5969, 0.7492, 0.8575], ["Si", 0.0663, 0.3727, 0.8705], ["O", 0.951, 0.6094, 0.831], ["Hf", 0.3202, 0.2547, 0.8541], ["O", 0.6248, 0.7874, 0.6488], ["Si", 0.8941, 0.8966, 0.7965], ["Hf", 0.361, 0.7611, 0.6934], ["Si", 0.6752, 0.5898, 0.938], ["O", 0.3432, 0.2235, 0.5483], ["O", 0.9929, 0.3036, 0.8984], ["O", 0.6395, 0.3228, 0.8055], ["Si", 0.7624, 0.8846, 0.7277], ["O", 0.9056, 0.3101, 0.7699], ["O", 0.7003, 0.5294, 0.5182], ["O", 0.3663, 0.3683, 0.9979], ["O", 0.2286, 0.4996, 0.5381], ["O", 0.3806, 0.1319, 0.6885], ["O", 0.6462, 0.0689, 0.9672], ["O", 0.2384, 0.8519, 0.7005], ["Si", 0.2264, 0.5926, 0.6889], ["O", 0.5003, 0.3013, 0.5818], ["O", 0.3517, 0.5979, 0.5836], ["Si", 0.2151, 0.4045, 0.7815], ["O", 0.3735, 0.7869, 0.7546], ["O", 0.2878, 0.0855, 0.8456], ["O", 0.97, 0.1854, 0.951], ["O", 0.5695, 0.6773, 0.538], ["Hf", 0.8196, 0.9236, 0.8852], ["O", 0.1668, 0.6053, 0.477], ["O", 0.1109, 0.0914, 0.9774], ["Hf", 0.1402, 0.575, 0.9307], ["Si", 0.7073, 0.7008, 0.8663], ["Si", 0.502, 0.5328, 0.7916], ["Si", 0.0527, 0.4818, 0.6064], ["Si", 0.527, 0.8509, 0.6303], ["Si", 0.0004, 0.332, 0.6659], ["Si", 0.0384, 0.9282, 0.5508], ["O", 0.6605, 0.8196, 0.7218], ["Hf", 0.8281, 0.0465, 0.6793], ["O", 0.1515, 0.6141, 0.9878], ["O", 0.8316, 0.8984, 0.6907], ["Si", 0.7992, 0.5815, 0.7107], ["O", 0.2151, 0.5275, 0.7881], ["O", 0.2052, 0.0974, 0.6485], ["O", 0.6833, 0.3037, 0.6332], ["O", 0.5623, 0.9675, 0.6227], ["O", 0.6195, 0.4846, 0.9493], ["Hf", 0.7875, 0.2911, 0.8065], ["O", 0.2956, 0.9424, 0.7933], ["O", 0.7518, 0.0377, 0.6336], ["Si", 0.8842, 0.5927, 0.5648]]}, "definitions": "The barrier for holes is the channel's valence edge less the insulator's, and that for electrons is the insulator's conduction edge less the channel's. By our own rule, the glass's valence edge passes over one filled level for every 20 anions, which in oxides usually puts it 0.2 to 0.7 eV under the highest, and with nitrogen can put it further. Its conduction edge passes over up to as many empty levels that are spread over fewer than ten atoms.", "notes_on_the_results": {"caveats": ["The channel has next to no gap in this calculation, and any that the real one has would lower the barrier for electrons."]}, "run_times": ["r²SCAN and HSE06 on the channel's crystal in our DFT code (8 atoms): 59 s on 16 vCPUs (AMD EPYC).", "melt, quench and vibrations of the glass with PET-MAD, 6 runs (111 atoms): 2,100 to 2,562 s each on 4 vCPUs (AMD EPYC).", "r²SCAN relaxation of the glass in our DFT code, 6 runs (111 atoms): 136 to 384 s each on 16 vCPUs (AMD EPYC, Intel Xeon).", "levels of the glass in our DFT code, once with HSE06 and twice with dielectric-dependent PBE0, 6 runs (111 atoms): 381 to 595 s each on 16 vCPUs (AMD EPYC, Intel Xeon).", "melt and quench of the insulator on the channel with PET-MAD, 10 runs (292 atoms): 833 to 1,866 s each on 16 vCPUs (AMD EPYC, Intel Xeon).", "r²SCAN relaxation of the stack in our DFT code, 10 runs (292 atoms): 406 to 2,003 s each on 16 vCPUs (AMD EPYC, Intel Xeon)."]}